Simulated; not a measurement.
{"formula": "La3Ni7Si4", "space_group": "C2/m", "property": "optical response and colour of a metal", "method": {"name": "r²SCAN", "program": "dft", "known_error": "In our tests on 21 metals, its reflectance near 633 nm missed the measured one by 4 percentage points in the median, but by 19 to 28 in copper, TiN and AuAl₂, and in an earlier test by 38 in VN."}, "notes": ["The spectrum is that of independent particles, without local fields or spin–orbit coupling. The free electrons' damping isn't calculated, but taken as 0.1 eV. The transitions between bands are smeared by 0.1 eV, and their lifetimes, which would smooth peaks and dips, are left out.", "A reflectance is a flat surface's at normal incidence, and the colour is that of its mirror reflection in daylight. They and ε are means over polarisations. The film is free-standing and has that mean ε, and the sunlight is AM1.5G. The sphere is far smaller than the wavelength, and a value for a range is a mean over photon energy.", "r²SCAN misplaces the f levels of La, so the transitions from or to them are unreliable.", "The lowest plasmon is taken as the first energy at which ε₁ rises through zero with an ε₂ under 2, or under 5 if that zero is sharp. The strongest peak of energy loss can lie far higher. Over 8 eV ε₁ often grazes zero, so the plasmon can be many eV wide, and another zero could have counted. Its energy hasn't been tested against measurement."], "caution": "The crystal's structure or ground state is in some doubt; see the notes after the results.", "values": {"unscreened_plasma_energy_of_free_electrons_eV": 2.69, "least_unscreened_plasma_energy_over_polarisations_eV": 2.2, "polarisation_of_plasmon_and_onset": "in the direction in which the crystal conducts best", "lowest_plasmon_eV": 14.38, "interband_onset_eV": null, "reflectance_percent": {"450 nm": 47, "550 nm": 52, "633 nm": 57, "650 nm": 58}, "permittivity_at_633_nm": {"ε1": -3.9, "ε2": 19}, "interband_ε2": {"0.5 eV": 63, "0.75 eV": 48, "1 eV": 36, "1.25 eV": 29, "1.5 eV": 26, "2 eV": 18, "3 eV": 11, "5 eV": 7.8}, "plasmonic_quality_−ε1/ε2_at_633_nm": 0.2, "colour_CIELAB": {"L*": 78, "a*": 2, "b*": 6, "C*": 6}, "sunlight_absorbed_by_an_opaque_piece_percent": 43, "daylight_through_a_10_nm_film_percent": 28, "width_of_hyperbolic_range_eV": 0.0, "absorption_of_a_small_sphere_in_water_um2_per_um3": {"400 to 700 nm": 19, "700 to 1350 nm": 5.2}, "mean_interband_ε2_from_800_to_2500_nm": 39}, "structure": {"cell": {"a": 15.837, "b": 3.953, "c": 9.924, "beta": 132.49}, "sites": [["La", "2a", 0, 0, 0], ["La", "4i", 0.3064, 0, 0.3005], ["Ni", "2c", 0, 0, 0.5], ["Ni", "4i", 0.1223, 0, 0.4034], ["Ni", "4i", 0.3021, 0, 1.0044], ["Ni", "4i", 0.4995, 0, 0.7087], ["Si", "4i", 0.1018, 0, 0.8199], ["Si", "4i", 0.3231, 0, 0.6368]], "relaxed_in": "r²SCAN", "starting_structure": "a guess, made by putting other elements into a known structure and scaling its cell"}, "ground_state": {"method": "r²SCAN", "program": "dft", "energy_above_hull_meV_per_atom": 95, "magnetic_order": "none"}, "notes_on_the_results": {"notes": ["The free electrons' plasma energy is 2.69 eV (3.0 perpendicular to the bc plane, 2.8 along b and 2.2 along c). The plasmon is given for light polarised in the direction in which the crystal conducts best. That polarisation's ε₁ first rises through zero at 1.32 eV, but with an ε₂ of 24 that is too damped to count as a plasmon. The lowest zero that is sharp, or has little loss, is the plasmon at 14.38 eV.", "For light polarised in the direction in which the crystal conducts best, the ε₂ of the transitions between bands is already over 1 at 0.3 eV, the lowest energy that is looked at, so no onset is given. A clear window, in which it stays under 1 just above the plasmon, is looked for only where the plasmon lies under 5 eV.", "At 633 nm, depending on the polarisation, the reflectance runs from 55 to 59%, a contrast of 4 points.", "The absorption of a small sphere of it in water has no strong, clear peak between 0.5 and 5 eV, but rises to 57 μm² per μm³ by 5 eV. The sphere's plasmon needs ε₁ near −3.5 and a small ε₂.", "From 2.23 eV to 4.62 eV, ε₁ is negative for one polarisation and positive for another, and that is the widest of several such stretches. But to count as hyperbolic it has to be larger in size than ε₂ in both, and no such range is 0.05 eV wide. Within that stretch it comes nearest at 3.24 eV, where ε is −2.7 + 10i along b and 1.7 + 9.1i along c.", "The remaining notes are on the crystal's structure and ground state.", "The crystal's relaxation moved far from the starting structure."]}, "run_times": {"this_property": ["r²SCAN single point with independent-particle optics (14 atoms, 288 k-points, 229 bands, k·p interpolation between the k-points): 98 s on 16 vCPUs (AMD EPYC)."]}}